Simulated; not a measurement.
{"formula": "NaMnP", "space_group": "P4/nmm", "property": "phonon spectrum", "method": {"name": "harmonic phonons by finite displacements in r²SCAN", "program": "The DFT code for the forces and phonopy 4.13 for the interpolation, with our own scripts for the force constants and sums", "known_error": "In our tests of r²SCAN on magnetic insulators, mostly with a U, the highest optical frequency at Γ, without any longitudinal shift, was typically 1% from the measured one and at worst 35% (17 crystals), and the entropy, which lacks the spins' part, up to 22% too low (4)."}, "notes": ["The force constants are from frozen waves at 8 distinct wavevectors, on a superlattice that is at least 11 Å across.", "The LO–TO splitting is from Born charges and ε∞ found by perturbation theory with PBEsol+U, on the crystal as relaxed in PBEsol+U, with a U of 3.9 eV on Mn, so the longitudinal modes and the highest frequency are less sure than the rest.", "The optical frequencies at Γ are without the shift of the longitudinal modes.", "The sums over the modes are given whether or not the crystal survives to each temperature, and leave out anharmonicity, thermal expansion and the spins' part.", "An instability between the calculated wavevectors could be missed, as could a weak one to a uniform strain.", "The Debye temperature is that of a Debye spectrum with the same mean frequency, and can lie far from the usual one, which rests on the sound waves.", "The dispersion's lines are in the reciprocal axes of the conventional cell, and run from Γ up to the wave that doubles the primitive cell. A point with * is interpolated, which is least sure for the lowest branches, and can make a real mode imaginary. At ζ = 0 the longitudinal modes have their shift for that direction.", "The remaining notes are on the crystal's structure and ground state.", "r²SCAN can choose the wrong magnetic order, or give one to a crystal that really has none."], "caution": "The crystal's structure or ground state is in some doubt; see the notes after the results.", "structure": {"origin_choice": 2, "cell": {"a": 4.056, "c": 6.827}, "sites": [["Na", "2c", 0.25, 0.25, 0.3593], ["Mn", "2a", 0.75, 0.25, 0], ["P", "2c", 0.25, 0.25, 0.7962]], "relaxed_in": "r²SCAN", "starting_structure": "a calculated one from the Materials Project"}, "values": {"has_imaginary_modes": false, "highest_frequency_cm-1": 338, "optical_frequencies_at_gamma_cm-1": [133, 133, 147, 147, 168, 168, 176, 190, 194, 275, 280, 280, 284, 284, 317], "highest_longitudinal_frequency_at_gamma_cm-1": 338, "frequencies_at_zone_boundary_cm-1": {"Z": [50, 50, 91, 112, 112, 158, 158, 167, 167, 174, 176, 201, 278, 278, 285, 285, 291, 332], "R": [108, 108, 124, 124, 141, 141, 143, 143, 185, 185, 217, 217, 271, 271, 278, 278, 295, 295], "M": [110, 110, 143, 143, 172, 172, 174, 174, 174, 174, 176, 176, 263, 263, 277, 277, 297, 297], "X": [120, 120, 122, 122, 145, 145, 146, 146, 186, 186, 203, 203, 269, 269, 278, 278, 301, 301], "A": [122, 122, 130, 130, 144, 144, 171, 171, 180, 180, 206, 206, 260, 260, 280, 280, 295, 295]}, "dispersion_cm-1": {"(ζ, 0, 0)": {"ζ = 0": [0, 0, 0, 133, 144, 147, 147, 168, 168, 176, 190, 194, 275, 280, 280, 284, 317, 332], "ζ = 1/8*": [30, 35, 56, 133, 141, 147, 148, 166, 173, 178, 192, 195, 273, 279, 280, 283, 315, 328], "ζ = 1/4*": [64, 67, 106, 136, 136, 146, 146, 159, 178, 186, 195, 199, 267, 277, 279, 281, 308, 319], "ζ = 3/8*": [97, 97, 128, 140, 141, 143, 144, 151, 176, 194, 197, 203, 264, 275, 278, 278, 301, 309], "ζ = 1/2": [120, 120, 122, 122, 145, 145, 146, 146, 186, 186, 203, 203, 269, 269, 278, 278, 301, 301]}, "(ζ, ζ, 0)": {"ζ = 0": [0, 0, 0, 133, 144, 147, 147, 168, 168, 176, 190, 194, 275, 280, 280, 284, 317, 332], "ζ = 1/8*": [42, 53, 76, 129, 143, 145, 152, 171, 172, 180, 192, 195, 270, 276, 280, 282, 313, 325], "ζ = 1/4": [82, 96, 121, 133, 139, 149, 162, 177, 179, 184, 189, 194, 258, 269, 278, 279, 306, 312], "ζ = 3/8*": [106, 113, 128, 134, 160, 170, 171, 175, 179, 180, 180, 186, 256, 265, 277, 277, 300, 302], "ζ = 1/2": [110, 110, 143, 143, 172, 172, 174, 174, 174, 174, 176, 176, 263, 263, 277, 277, 297, 297]}, "(0, 0, ζ)": {"ζ = 0": [0, 0, 0, 133, 133, 147, 147, 168, 168, 176, 194, 222, 275, 280, 280, 284, 284, 338], "ζ = 1/8*": [17, 17, 30, 129, 129, 150, 150, 168, 168, 176, 193, 217, 278, 279, 279, 285, 285, 337], "ζ = 1/4*": [33, 33, 58, 122, 122, 153, 153, 167, 167, 176, 189, 207, 279, 279, 284, 285, 285, 335], "ζ = 3/8*": [45, 45, 81, 115, 115, 156, 156, 167, 167, 176, 180, 202, 279, 279, 285, 285, 289, 333], "ζ = 1/2": [50, 50, 91, 112, 112, 158, 158, 167, 167, 174, 176, 201, 278, 278, 285, 285, 291, 332]}}, "density_of_states": {"bin_width_cm-1": 20, "percent_of_modes": [0, 0, 1, 2, 3, 8, 10, 15, 10, 13, 4, 0, 2, 17, 7, 6, 1]}, "mean_frequency_cm-1": 195, "mean_frequency_by_element_cm-1": {"Na": 156, "Mn": 183, "P": 245}, "debye_temperature_of_the_mean_frequency_K": 373, "widest_gap_cm-1": 33, "branch_groups": [{"branches": 12, "range_cm-1": [0, 222], "kinetic_energy_percent": {"Na": 49, "Mn": 38, "P": 13}}, {"branches": 6, "range_cm-1": [255, 338], "kinetic_energy_percent": {"P": 74, "Mn": 24}}], "zero_point_energy_meV_per_atom": 36.2, "vibrational_free_energy_meV_per_atom": {"50 K": 36, "100 K": 33, "200 K": 18, "298 K": -7, "600 K": -128, "1000 K": -348}, "vibrational_entropy_J_per_K_mol_atoms": {"50 K": 1.9, "100 K": 8.2, "200 K": 20.6, "298 K": 29.4, "600 K": 46.1, "1000 K": 58.7}, "isochoric_heat_capacity_J_per_K_mol_atoms": {"50 K": 4.9, "100 K": 13.8, "200 K": 21.0, "298 K": 23.0, "600 K": 24.4, "1000 K": 24.8}, "isochoric_specific_heat_at_298_K_J_per_g_K": 0.634, "mean_on_site_force_constant_N_per_m": {"Na": 35, "Mn": 125, "P": 118}, "rms_displacement_along_one_axis_at_298_K_Å": {"Na": 0.129, "Mn": 0.088, "P": 0.089}, "rms_displacement_along_one_axis_at_0_K_Å": {"Na": 0.071, "Mn": 0.045, "P": 0.051}, "rms_displacement_by_axis_at_298_K_Å": {"Na": {"c": 0.115, "perpendicular to c": 0.135}, "Mn": {"c": 0.097, "perpendicular to c": 0.083}, "P": {"c": 0.092, "perpendicular to c": 0.088}}}, "ground_state": {"method": "r²SCAN", "program": "dft", "energy_above_hull_meV_per_atom": 0, "magnetic_order": "antiferromagnetic"}, "notes_on_the_results": {"notes": ["The zone's boundary is listed only where a wave doubles the cell. The softest mode there has 61% of its kinetic energy on Mn and 31% on P, and moves the atoms mostly perpendicular to c.", "The forces are those of its calculated antiferromagnetic order at 0 K.", "The remaining notes are on the crystal's structure and ground state.", "Without a U, the gap in r²SCAN of a compound with moments on an open d shell can be several times too narrow."]}, "run_times": {"this_property": ["r²SCAN single point (6 atoms, 512 k-points, spin-polarised): 21 s on 4 vCPUs (AMD EPYC).", "r²SCAN single point, 25 runs (spin-polarised): from 19 s (6 atoms, 512 k-points) to 86 s (24 atoms, 128 k-points) on 16 vCPUs, summing to 17 min.", "PBEsol+U single point, 2 runs (6 atoms, spin-polarised): 4 s (96 k-points) and 12 s (384 k-points) on 4 vCPUs (AMD EPYC).", "PBEsol+U relaxation (6 atoms, 96 k-points, spin-polarised, 6 steps): 12 s on 4 vCPUs (AMD EPYC).", "PBEsol+U single point with band energies, 4 runs (6 atoms, 384 k-points, spin-polarised): from 9 s (bands at 4 k-points) to 17 s (bands at 63 k-points) on 4 vCPUs (AMD EPYC), summing to 46 s.", "PBEsol+U DFPT permittivity and Born charges with their ground state (6 atoms, 192 k-points, 1,152-point k-mesh for the density and further k-points of its own for the field's response, spin-polarised): 45 s on 16 vCPUs (AMD EPYC).", "phonopy, phonon spectrum and thermal properties from given force constants (6 atoms): 2 s on 4 vCPUs (AMD EPYC).", "phonopy, phonon density of states from given force constants (6 atoms): 2 s on 4 vCPUs (AMD EPYC).", "phonopy, phonon dispersion from given force constants (6 atoms): 2 s on 4 vCPUs (AMD EPYC).", "Together these used 4.9 vCPU-hours."]}}